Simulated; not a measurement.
{"formula": "C16H12FeN8", "space_group": "C2/c", "property": "spin–orbit splittings at the band edges", "method": {"name": "r²SCAN with spin–orbit coupling", "program": "dft", "known_error": "In our tests on 11 semiconductors with no atom heavier than tellurium, r²SCAN's split-off energies were typically 5% under the measured ones (in Carrier and Wei, arXiv:cond-mat/0403409), while its gaps are usually too narrow, and its spin splittings have had only one test against measurement (Sakano et al., arXiv:1205.3005)."}, "notes": ["The bands, and so the gap, were made self-consistent with spin–orbit coupling, with no atom moved.", "The crystal has an inversion, which with time reversal keeps every level twofold, so no band's spins are split.", "Coordinates of k are in the reciprocal axes of the conventional cell.", "The remaining notes are on the crystal's structure and ground state.", "The gap in r²SCAN+rVV10 is typically 20 to 30% too narrow, by our tests."], "caution": "The crystal's structure or ground state is in some doubt; see the notes after the results.", "structure": {"cell": {"a": 7.905, "b": 15.961, "c": 12.684, "beta": 97.89}, "sites": [["Fe", "4e", 0, 0.1052, 0.25], ["C", "8f", 0.024, 0.2544, 0.5767], ["C", "8f", 0.0754, 0.2744, 0.2232], ["C", "8f", 0.1337, 0.2414, 0.8729], ["C", "8f", 0.1552, 0.346, 0.1912], ["C", "8f", 0.1986, 0.1617, 0.8566], ["C", "8f", 0.2227, 0.3098, 0.8407], ["C", "8f", 0.196, 0.0209, 0.6313], ["C", "8f", 0.1962, 0.0826, 0.473], ["N", "8f", 0.1352, 0.1968, 0.2054], ["N", "8f", 0.1388, 0.0204, 0.1936], ["N", "8f", 0.2274, 0.4328, 0.4317], ["N", "8f", 0.1375, 0.1006, 0.3867], ["H", "8f", 0.0102, 0.227, 0.497], ["H", "8f", 0.0527, 0.3207, 0.5705], ["H", "8f", 0.1025, 0.4071, 0.2032], ["H", "8f", 0.1343, 0.106, 0.88], ["H", "8f", 0.134, 0.2239, 0.6229], ["H", "8f", 0.1788, 0.3729, 0.8522]], "relaxed_in": "r²SCAN+rVV10", "starting_structure": "a measured one from the Crystallography Open Database"}, "values": {"r²SCAN_gap_without_the_coupling_eV": 1.52, "r²SCAN_gap_with_the_coupling_eV": 1.52, "valence_top_at": "near k = (0.56, 0.02, −0.31)", "conduction_bottom_at": "near k = (0.42, 0.08, −0.25)", "valence_spin_splitting_meV": 0, "valence_spin_splitting_coefficient_α_eV_Å": 0, "conduction_spin_splitting_meV": 0, "conduction_spin_splitting_coefficient_α_eV_Å": 0}, "ground_state": {"method": "r²SCAN+rVV10", "program": "dft", "energy_above_hull_meV_per_atom": 224, "magnetic_order": "none"}, "notes_on_the_results": {"notes": ["Without the coupling, neither edge is a threefold level that lies clear of the other bands, so no split-off energy is given.", "The remaining notes are on the crystal's structure and ground state.", "The crystal's relaxation moved far from the starting structure.", "Its volume ends 5% smaller and its cell's c ends 7% shorter than in the measured structure from which it began. The calculation leaves out thermal and zero-point expansion.", "An atom of Fe has a shortest bond of 1.92 Å, against 2.13 in the starting structure. So it may have ended in a lower spin state than the real crystal's, and then the structure, moments and gap aren't the real one's."]}, "run_times": {"this_property": ["r²SCAN single point, 2 runs (74 atoms): 11 s (12 k-points) and 18 s (60 k-points) on 16 vCPUs (AMD EPYC).", "r²SCAN single point with band energies, 3 runs (74 atoms, 12 k-points): from 22 s (bands at 47 k-points) to 27 s (bands at 54 k-points) on 16 vCPUs (AMD EPYC), summing to 75 s.", "r²SCAN+SOC single point with band energies (74 atoms, 12 k-points, with a search for the band edges over many further k-points): 46 s on 16 vCPUs (AMD EPYC).", "Together these used 40 vCPU-minutes."]}}